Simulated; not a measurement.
{"formula": "YbZr4S8", "space_group": "R-3m", "property": "electric field gradients and quadrupole couplings", "method": {"name": "r²SCAN", "program": "dft", "known_error": "In our tests on 74 crystals, 83 quadrupole couplings of various elements lay typically 10% from the measured ones, and within 25% four times in five, though small ones can be far off."}, "notes": ["The gradients are for atoms at rest. Vzz is the tensor's principal value of largest size. A coupling is the size of eQVzz/h, for the isotope's tabulated quadrupole moment Q (Stone, IAEA, INDC(NDS)-0833, 2021). A site's number counts its element's sites in the structure's order.", "Spin–orbit coupling is left out, which can move the gradients at and beside Yb. In our tests it moved some heavy elements' by next to nothing, and Bi's in Bi₂Se₃ by over half.", "The remaining notes are on the crystal's structure and ground state.", "r²SCAN binds trivalent Yb too weakly, by about 0.6 eV for each Yb atom beyond its usual error, and divalent YbCl₂ by 0.4, in our tests against measurement. It also puts Yb's filled 4f levels too high, which narrows the gap of a compound of divalent Yb or closes it."], "caution": "Some of these results are doubtful; see the notes after them.", "values": {"sites": {"Yb": {"Vzz_1e21_V_per_m2": null}, "Zr1": {"Vzz_1e21_V_per_m2": -2.31, "asymmetry": 0.0, "isotope": "91Zr", "quadrupole_coupling_size_MHz": 9.85, "highest_NQR_line_MHz": 2.95}, "Zr2": {"Vzz_1e21_V_per_m2": -2.4, "asymmetry": 0.22, "isotope": "91Zr", "quadrupole_coupling_size_MHz": 10.2, "highest_NQR_line_MHz": 3.04}, "S1": {"Vzz_1e21_V_per_m2": -0.19, "asymmetry": 0.0, "Vzz_axis": "along c", "isotope": "33S", "quadrupole_coupling_size_MHz": 0.318, "highest_NQR_line_MHz": 0.159}, "S2": {"Vzz_1e21_V_per_m2": 0.39, "asymmetry": 1.0, "isotope": "33S", "quadrupole_coupling_size_MHz": 0.652, "highest_NQR_line_MHz": 0.376}}}, "structure": {"cell": {"a": 7.305, "c": 19.205}, "sites": [["Yb", "3a", 0, 0, 0], ["Zr", "3b", 0, 0, 0.5], ["Zr", "9d", 0.5, 0, 0.5], ["S", "6c", 0, 0, 0.2425], ["S", "18h", 0.1651, 0.8349, 0.579]], "relaxed_in": "r²SCAN", "starting_structure": "a guess, made by putting other elements into another crystal's structure, and relaxing or resizing it with learned potentials"}, "ground_state": {"method": "r²SCAN", "program": "dft", "energy_above_hull_meV_per_atom": 0, "magnetic_order": "none"}, "notes_on_the_results": {"notes": ["In 10²¹ V/m², Vzz comes out as −1.18 (asymmetry 0.00) at Yb. That isn't given as a value, since the f shell may be partly filled, and this calculation can't be relied on for which of its orbitals are filled.", "At S1, a coarser mesh of k-points changes the gradient by 9%.", "By Löwdin's projections, S1's p orbital along the axis of Vzz holds 1.57 electrons, and the two across it 1.54 each on average; S2's p orbital along the axis of Vzz holds 1.55 electrons, and the two across it 1.55 each on average. These counts move charge from anions to cations, so they compare only between sites with like neighbours, and to about 0.03 electron. In our tests an imbalance of under 0.2 electron followed the gradient poorly.", "At Zr1 and Zr2, a coarser mesh of k-points may change the gradient by up to a quarter, or by 0.04 × 10²¹ V/m² where it is small.", "Where the asymmetry is near 1, Vzz's sign and axis say little."]}, "run_times": {"this_property": ["r²SCAN single point with electric field gradients (13 atoms, 9×9×9 k-mesh): 14 s on 16 vCPUs (AMD EPYC).", "r²SCAN single point with electric field gradients (13 atoms, 7×7×7 k-mesh): 15 s on 4 vCPUs (AMD EPYC).", "r²SCAN single point (13 atoms, 7×7×7 k-mesh): 19 s on 4 vCPUs (AMD EPYC).", "Together these used 6.0 vCPU-minutes."]}}